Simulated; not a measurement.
{"formula": "La2Au6Zn", "space_group": "P-3m1", "property": "Mössbauer parameters", "of": {"nucleus": "197Au"}, "method": {"name": "r²SCAN", "program": "dft", "known_error": "Those of linear gold(I) were 11 to 38% too small, and those of square-planar gold(III) up to 1.9 mm/s off, most of all where the measured one is near zero."}, "notes": ["Spin–orbit coupling is left out, which can move the gradients at and beside Au. In our tests it moved some heavy elements' by next to nothing, and Bi's in Bi₂Se₃ by over half.", "The line was fitted to shifts from −1.47 to +2.45 mm/s, so one outside that range may be further off."], "values": {"sites": {"Au": {"isomer_shift_mm_per_s": null, "quadrupole_splitting_mm_per_s": -1.08, "Vzz_1e21_V_per_m2": -9.7, "asymmetry": 0.54, "Vzz_axis": "at 33° to its shortest bond (to Zn)"}}}, "structure": {"cell": {"a": 6.36, "c": 5.563}, "sites": [["La", "2d", "1/3", "2/3", 0.1766], ["Au", "6i", 0.1793, 0.8207, 0.6907], ["Zn", "1a", 0, 0, 0]], "relaxed_in": "r²SCAN", "starting_structure": "a calculated one from the Alexandria database"}, "ground_state": {"method": "r²SCAN", "program": "dft", "energy_above_hull_meV_per_atom": 56, "magnetic_order": "none"}, "notes_on_the_results": {"notes": ["The parameters are for atoms at rest. Velocities are for the γ ray of 77.3 keV. The splitting has the sign of eQVzz, for the ground level's tabulated quadrupole moment Q of +547 mb (Stone, IAEA, INDC(NDS)-0833, 2021).", "At Au the isomer shift comes out as +4.79 mm/s.", "By Löwdin's projections in the DFT code, Au's d orbitals hold 9.70 electrons, and dxy + dx²−y² − (dxz + dyz)/2 − dz² is −0.03, with z along the axis of Vzz. These counts move charge from anions to cations, so they compare only between sites with like neighbours, and to about 0.03 electron. A positive imbalance makes Vzz more positive, but uneven p orbitals, which aren't counted, often outweigh it.", "The isomer shift is against a source in Pt, from the density at the nucleus by a straight line that is fitted to the measured shifts of 12 sites. It misses those by nearly a fifth of their range, so the shift isn't given as a value."]}, "run_times": {"this_property": ["r²SCAN single point with electric field gradients (9 atoms, 2,535 k-points): 2.5 min on 4 vCPUs (Intel Xeon).", "r²SCAN single point with electric field gradients on a coarser k-mesh as a check (9 atoms, 1,152 k-points): 91 s on 4 vCPUs (Intel Xeon).", "r²SCAN single point (9 atoms, 576 k-points): 34 s on 4 vCPUs (Intel Xeon).", "Together these used 18 vCPU-minutes."]}}